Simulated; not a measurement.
{"title": "HF breaking the last Si–C back bond of (*CH₂)SiF₃, with NH₃ as the proton's relay, on α-cristobalite SiO₂(101) with 4.9 single silanols per nm²", "sort": "cleavage of the last back bond", "process": "chemical etching, by neutral molecules or atoms in a vacuum, with no ions, light or solvent", "equation": "(*CH₂)SiF₃ + HF(g) + NH₃(g) → *CH₃ + NH₃(g) + SiF₄(g)", "notation": "A star marks an atom that is bound to the rest of the solid, a dot a dangling bond, and (g) one molecule or atom in the gas.", "surface": "α-cristobalite SiO₂(101) with 4.9 single silanols per nm². In place of one OH, a further Si atom with F, F and F was bound to the surface through CH₂.", "molecules": ["HF, hydrogen fluoride", "NH₃, ammonia"], "series": [{"series": "A molecule breaks one of a surface atom's bonds (the etchant: HF; the surface: α-cristobalite SiO₂(101) with 4.9 single silanols per nm²; the site: 1; the bond: to *CH₂ (a back bond); the atom's end groups: F₃; the atom's bonds to the solid: 1; the added atom: Si through CH₂)", "what_changes": "the proton's relay", "here": "NH₃"}, {"series": "A molecule breaks one of a surface atom's bonds (the etchant: HF; the proton's relay: NH₃; the surface: α-cristobalite SiO₂(101) with 4.9 single silanols per nm²; the site: 1; the bond: to *CH₂ (a back bond); the atom's bonds to the solid: 1; the added atom: Si through CH₂)", "what_changes": "the atom's end groups", "here": "F₃"}], "method": {"slab": "The slab was cut from the bulk crystal, with two sheets of tetrahedra. Its lowest layers are held at the bulk's places, and their cut bonds are capped with H. Its top was annealed with the learned potential PET-MAD-S 1.6, and r²SCAN+rVV10 then chose among several forms. For this record DFT relaxed all but the 40 held atoms of the slab's 117 (Si₃₃CH₁₇O₆₃F₃), in a periodic cell of 12.86 by 12.86 Å at 99° (1.63 nm²) that is 27.5 Å high. The cell's sides and the held atoms' places were set beforehand, with our DFT code, another plane-wave PAW code.", "dft": "Plane-wave PAW DFT in VASP 6.6.1, with a cutoff of 500 eV, the Γ point alone, Gaussian smearing of 0.01 eV and a dipole correction. Each gas is one molecule in a box, at the same cutoff. The PAW datasets are VASP's C_GW_new, F_GW_new, H_GW, N_GW_new, O_GW_new and Si, whose projectors are applied in real space on slabs. Structures were converged on r²SCAN+rVV10's own forces, to 0.03 eV/Å unless a doubt says otherwise, by our optimiser, in which a learned potential only chooses the next point. Each energy is then a single point from a fresh start, with its total moment held at a whole number. Where a closed shell on a slab had orbitals that polarise easily, or a narrow gap, a start with opposed moments was tried too, and a triplet if that won, if the gap was narrow or, in r²SCAN+rVV10, if one atom had filled and empty levels close together. A molecule with a small gap was tried at other total moments. Other methods began from r²SCAN+rVV10's moments, and on a slab kept an open shell's total. The lowest state is given, and that search can miss a lower one. The values in HSE06-D3(BJ), rev-vdW-DF2 and RPBE are such single points on r²SCAN+rVV10's structures, and not those methods' own minima or saddles. RPBE has no dispersion term, so can put a state that dispersion binds, as it does a large adsorbed molecule, far too high. Short launches in RPBE start each run, seed its spins, and print the charges of r²SCAN+rVV10's orbitals, which they then hold still. Their energies and forces, of which VASP can warn, aren't used. HSE06's exact exchange is on VASP's coarser grid (PRECFOCK = Fast), which by an estimate puts about 1% of such cases off by 0.02 to 0.05 eV, or over 10% of a small value.", "search": "Paths were searched with the potential PET-MAD (PET-MAD-S 1.6, learned from r²SCAN without spin), with D3(BJ) added. From 1 choice of reacting atoms it relaxed 241 poses with the bonds half made, tried to climb from 28 of them to saddles, and drove the bonds from 16 other starts, and found 39 paths, repeats included. 9 of the lowest paths were then tried in DFT. The record gives one that runs downhill from the gas if there is one, and otherwise the lowest, preferring those without side reactions. Each saddle has a negative curvature in DFT, and was followed down on both sides. A lower path, or another reaction altogether, may exist. Any barrier between the gas and the path's start wasn't searched for in DFT. Beside those counts, a second search from 40 new starts, with another learned potential, offered DFT two further paths. The lowest product was also sought by a second search, from new starts. Adsorbed forms were then sought again, by 234 relaxations on PET-MAD, this time also keeping those in which a proton passes to a base. DFT relaxed 4 of the new forms, which gave the adsorbed complex.", "clusters": "A value “on a cluster” is the slab's in HSE06-D3(BJ), plus the named method's less HSE06-D3(BJ)'s on CH9F4NSi2, which is cut from each structure around the reacting atoms, with H on its 3 cut bonds. A gas is its own cluster. Those runs are PySCF's, all-electron and scalar-relativistic (X2C), with density fitting and no counterpoise correction. The functionals are in x2c-TZVPPall with added diffuse functions, and the VV10 and rVV10 terms are evaluated on densities that were converged without them. CCSD(T) is on restricted Hartree–Fock orbitals in x2c-TZVPPall, with a frozen core, and without the empty natural orbitals that MP2 and HSE06 hardly fill. MP2 adds those orbitals and the step to x2c-QZVPPall with diffuse functions, without extrapolating. Whatever the cluster leaves out, such as most of a molecule's binding by dispersion, stays the hybrid's. As a test of the cut, the change from r²SCAN+rVV10 to HSE06-D3(BJ) in the reaction energy differs by 0.03 eV between cluster and slab, or 3% of that value. In six steps of deposition, ωB97M-V's values on a cluster lay a mean 0.07 eV (6%) from its values on the whole slab in our DFT code, mostly binding more, and 0.19 eV (25%) for one adsorption.", "zero_point_terms": "They are harmonic, from the vibrations of 14 atoms at and around the reacting bonds, with all the others held. DFT's are from central differences of 0.03 Å, which soften the turning of an X–H, so that a free H₂'s or HF's reads up to about 200i cm⁻¹. "}, "known_errors": ["Where 17 saddles from the same search were set against experiments, mostly for small molecules on silicon and metals, r²SCAN+rVV10's energy from the gas was off by 0.38 eV on average (70% of their mean size), and too low in 16. Against seven measured activation energies of eliminations from silanes, halodisilanes and germanes in the gas, r²SCAN+rVV10 with zero-point terms was off by 0.18 eV on average (8%), and missed our mark on the changes between like reactions (0.28 eV off, or about 100% of their mean size). On those molecules ωB97M-V (7%) and CCSD(T) (5%) met our marks. The highest step of one atom's removal didn't predict the measured activation energies of eight whole etches of Si and SiO₂, and missed our mark. Three of those, all by halogens or their atoms, had a stage for which no path to a stable product was found, and the other five were off by 0.8 eV on average (about 80%). These checks, and any counts of repeated searches, are from calculations in our DFT code, another code. The quickest 26 of 28 steps that were searched afresh in both codes had the same sort of outcome, though in one a search found only a part of the path. Their r²SCAN+rVV10 barriers and other energies differed by a mean 0.018 eV (under 2%), and by at most 0.05 eV but for two reaction energies (0.13 and 0.28 eV), whose searches probably found different products. The other 2 weren't compared.", "In a random 44 steps with a whole barrier, a harder search from another seed moved that by a mean 0.04 eV (3%), and lowered no highest saddle by over 0.05 eV, but in two it found only a barrier 0.3 or 0.5 eV (5 or 48%) higher. Of eight with a partial or stray path, it lowered one by 1.05 eV (75% of those barriers' mean). Of 11 with no barrier, it gave a saddle in one. ", "Energies are electronic ones, extrapolated to no smearing, with no zero-point, thermal or entropy terms and no spin–orbit coupling. They hold for this slab and coverage, and the slab's size wasn't varied for this case.", "A lower adsorbed form may still lie nearby. "], "doubts": ["Some of these results are doubtful; see the notes after them."], "reacting_bonds": {"mechanism_searched": "The reacting Si atom gains F, and the C atom from which it parts gains H. The proton goes by way of NH₃, which takes it and gives up one of its own.", "site_and_mechanism": "by a relay", "bonds_to_form": ["Si112–F118", "N120–H119", "C111–H121"], "bonds_to_break": ["F118–H119", "N120–H121", "Si112–C111"]}, "outcome": "One saddle was found on the path.", "values": [{"quantity": "barrier, for a later part of the step", "definition": "The energy of the saddle less that of the adsorbed complex. The path itself starts 0.13 eV above the latter, and no barrier between those two was calculated.", "eV": {"r²SCAN+rVV10": 1.47, "CCSD(T) on a cluster": 1.6, "HSE06-D3(BJ)": 1.59, "rev-vdW-DF2": 1.54, "RPBE": 1.55, "ωB97M-V on a cluster": 1.57}, "agreement": "The slab's 3 methods with dispersion span 0.12 eV, or 8% of r²SCAN+rVV10's value.", "zero_point_term_to_add_eV": {"r²SCAN+rVV10": -0.08}}, {"quantity": "saddle's energy from the gas, for a later part of the step", "definition": "The energy of the saddle less that of the reactants apart. It's negative where the saddle lies below the gas's level.", "eV": {"r²SCAN+rVV10": -0.23, "CCSD(T) on a cluster": 0.2, "HSE06-D3(BJ)": 0.01, "rev-vdW-DF2": -0.08, "RPBE": 0.62, "ωB97M-V on a cluster": 0.08}, "agreement": "The slab's 3 methods with dispersion lie on both sides of zero, and span 0.24 eV, or 104% of r²SCAN+rVV10's value. RPBE, without dispersion, has the opposite sign to r²SCAN+rVV10. CCSD(T) on a cluster has the opposite sign to r²SCAN+rVV10. ωB97M-V on a cluster has the opposite sign to r²SCAN+rVV10.", "zero_point_term_to_add_eV": {"r²SCAN+rVV10": 0.12}}, {"quantity": "reverse barrier, for a part of the step", "definition": "The energy of the saddle less that of the path's end.", "eV": {"r²SCAN+rVV10": 1.51, "CCSD(T) on a cluster": 1.89, "HSE06-D3(BJ)": 1.58, "rev-vdW-DF2": 1.47, "RPBE": 1.72, "ωB97M-V on a cluster": 1.71}, "agreement": "The slab's 3 methods with dispersion span 0.11 eV, or 7% of r²SCAN+rVV10's value.", "zero_point_term_to_add_eV": {"r²SCAN+rVV10": -0.02}}, {"quantity": "adsorption energy", "definition": "The energy of the adsorbed complex less that of the reactants apart. It's negative where the gas binds, and includes a proton's move to a base. Only places near the reacting sites were searched.", "eV": {"r²SCAN+rVV10": -1.7, "CCSD(T) on a cluster": -1.4, "HSE06-D3(BJ)": -1.58, "rev-vdW-DF2": -1.62, "RPBE": -0.93, "ωB97M-V on a cluster": -1.49}, "agreement": "The slab's 3 methods with dispersion agree on the sign, and span 0.12 eV, or 7% of r²SCAN+rVV10's value. RPBE, without dispersion, has the same sign as r²SCAN+rVV10.", "zero_point_term_to_add_eV": {"r²SCAN+rVV10": 0.2}}, {"quantity": "reaction energy", "definition": "The energy of the products apart less that of the reactants apart. It's negative where the step releases energy. The surface after was relaxed from this path's end, and may not be in its lowest form.", "eV": {"r²SCAN+rVV10": -1.02, "CCSD(T) on a cluster": -1.05, "HSE06-D3(BJ)": -0.9, "rev-vdW-DF2": -0.96, "RPBE": -1.28, "ωB97M-V on a cluster": -0.97}, "agreement": "The slab's 3 methods with dispersion agree on the sign, and span 0.12 eV, or 12% of r²SCAN+rVV10's value. RPBE, without dispersion, has the same sign as r²SCAN+rVV10.", "zero_point_term_to_add_eV": {"r²SCAN+rVV10": 0.07}}, {"quantity": "reaction energy to the lowest product found", "definition": "The same equation's energy, to the lowest product of a separate search over sites and conformers, which a learned potential proposed and DFT relaxed. No path to that product was calculated. This case's series take this value. Its route or site: by a relay. In it C111 is bonded to H116, H121, H117 and Si81; H121 is bonded to C111.", "eV": {"r²SCAN+rVV10": -1.07, "HSE06-D3(BJ)": -0.95, "rev-vdW-DF2": -1.0, "RPBE": -1.28}, "agreement": "The slab's 3 methods with dispersion agree on the sign, and span 0.12 eV, or 11% of r²SCAN+rVV10's value. RPBE, without dispersion, has the same sign as r²SCAN+rVV10."}, {"quantity": "reaction energy before anything leaves", "definition": "The energy of the path's end less that of the reactants apart.", "eV": {"r²SCAN+rVV10": -1.74, "CCSD(T) on a cluster": -1.69, "HSE06-D3(BJ)": -1.57, "rev-vdW-DF2": -1.54, "RPBE": -1.1, "ωB97M-V on a cluster": -1.63}, "agreement": "The slab's 3 methods with dispersion agree on the sign, and span 0.20 eV, or 11% of r²SCAN+rVV10's value. RPBE, without dispersion, has the same sign as r²SCAN+rVV10.", "zero_point_term_to_add_eV": {"r²SCAN+rVV10": 0.14}}, {"quantity": "desorption energy of what leaves", "definition": "The energy of the products apart less that of the path's end. It includes the surface's relaxation afterwards, and no barrier to it was searched for.", "eV": {"r²SCAN+rVV10": 0.72, "CCSD(T) on a cluster": 0.64, "HSE06-D3(BJ)": 0.66, "rev-vdW-DF2": 0.59, "RPBE": -0.17, "ωB97M-V on a cluster": 0.65}, "agreement": "The slab's 3 methods with dispersion agree on the sign, and span 0.13 eV, or 18% of r²SCAN+rVV10's value. RPBE, without dispersion, has the opposite sign to r²SCAN+rVV10.", "zero_point_term_to_add_eV": {"r²SCAN+rVV10": -0.06}}], "notes": ["In the adsorbed complex a proton is already shared or has passed to a base, and no other bond has changed. That is the lowest state found before the highest saddle.", "No rate is given, since the barrier or the vibrations that were calculated don't support one."], "states": {"about": "All of these are r²SCAN+rVV10's, unless a key names another method. An atom's number is its place in the cell, and a bonded neighbour is any atom within about 1.3 times the sum of the covalent radii, which at a saddle can be a mere contact. Energies count from the surface before the step, with any arriving gas far away. An imaginary wavenumber is from DFT's curvature along a direction that the optimiser's model gave, so its size is roughly a lower limit. Stiff vibrations are the harmonic ones above 1300 cm⁻¹, of the atoms around the reacting bonds alone. A slab's gap and edges are those of the whole thin slab at its k-points, surface states and underside included, so they aren't the material's own. Where a molecule has no bound empty level, its LUMO is a state of its box. The dipole is the whole cell's, and is positive where its positive end is on top. Bader's charges are from VASP's smooth valence density, in basins that critic2 found, and in tests lay up to 0.23 e from those of our DFT code (about 6% of Si's, and 10% of H's). ", "in_order": [{"state": "the surface before the step", "is": "a minimum", "lengths_Å": {"Si112–C111": 1.82}, "stiff_vibrations_per_cm": [1377, 3017, 3075], "bonded_neighbours_Å": {"C111": "H117 1.10, H116 1.10, Si112 1.82, Si81 1.85", "Si112": "F113 1.58, F115 1.58, F114 1.59, C111 1.82"}, "bader_charges_e": {"C111": -1.5, "Si112": 3.14}, "gap_eV": {"r²SCAN+rVV10": 6.72, "HSE06-D3(BJ)": 7.75}, "band_edges_from_the_vacuum_eV": {"r²SCAN+rVV10": {"highest_filled": -8.29, "lowest_empty": -1.57}, "HSE06-D3(BJ)": {"highest_filled": -9.19, "lowest_empty": -1.44}}, "dipole_e_Å": -0.09, "angles_deg": {"Si112–C111–Si81": 121}}, {"state": "the first arriving gas", "is": "a molecule of HF", "lengths_Å": {"F118–H119": 0.92}, "stiff_vibrations_per_cm": [4055], "bonded_neighbours_Å": {"F118": "H119 0.92", "H119": "F118 0.92"}, "bader_charges_e": {"F118": -0.77, "H119": 0.77}, "homo_lumo_gap_eV": {"r²SCAN+rVV10": 9.72, "HSE06-D3(BJ)": 10.73}}, {"state": "the second arriving gas", "is": "a molecule of NH₃", "lengths_Å": {"N120–H121": 1.01}, "stiff_vibrations_per_cm": [1663, 1665, 3449, 3570, 3574], "bonded_neighbours_Å": {"N120": "H122 1.01, H121 1.01, H123 1.01", "H121": "N120 1.01"}, "bader_charges_e": {"N120": -1.23, "H121": 0.41}, "homo_lumo_gap_eV": {"r²SCAN+rVV10": 6.21, "HSE06-D3(BJ)": 6.75}}, {"state": "the adsorbed complex", "is": "a minimum off the path, the lowest that was found before the step's heavy atoms react, which may lie at another site", "energy_eV": -1.7, "lengths_Å": {"N120–H119": 1.14, "F118–H119": 1.34, "N120–H121": 1.02, "F118–H101": 1.58, "F118–H102": 1.75}, "bonded_neighbours_Å": {"H101": "O97 1.00", "H102": "O98 0.98", "F118": "none", "H119": "N120 1.14", "N120": "H122 1.02, H121 1.02, H123 1.03, H119 1.14", "H121": "N120 1.02"}, "bader_charges_e": {"H101": 0.7, "H102": 0.68, "F118": -0.8, "H119": 0.63, "N120": -1.34, "H121": 0.51, "sum over the atoms from the gas": 0.05}, "gap_eV": {"r²SCAN+rVV10": 6.46, "HSE06-D3(BJ)": 7.46}, "dipole_e_Å": 0.08}, {"state": "the path's start", "is": "a minimum", "energy_eV": -1.57, "lengths_Å": {"Si112–F118": 1.63, "N120–H119": 1.02, "C111–H121": 3.21, "F118–H119": 3.76, "N120–H121": 1.06, "Si112–C111": 1.86}, "bonded_neighbours_Å": {"C111": "H116 1.09, H117 1.10, Si81 1.83, Si112 1.86", "Si112": "F115 1.59, F118 1.63, F113 1.73, F114 1.74, C111 1.86", "F118": "Si112 1.63", "H119": "N120 1.02", "N120": "H119 1.02, H123 1.02, H122 1.04, H121 1.06", "H121": "N120 1.06"}, "bader_charges_e": {"C111": -1.44, "Si112": 3.19, "F118": -0.85, "H119": 0.52, "N120": -1.35, "H121": 0.6, "sum over the atoms from the gas": 0.02}, "gap_eV": {"r²SCAN+rVV10": 6.19, "HSE06-D3(BJ)": 7.1}, "dipole_e_Å": -0.39}, {"state": "the saddle", "is": "a saddle", "energy_eV": -0.23, "lengths_Å": {"Si112–F118": 1.62, "N120–H119": 1.02, "C111–H121": 1.44, "F118–H119": 3.01, "N120–H121": 1.32, "Si112–C111": 2.24}, "angles_deg": {"H119–F118–Si112": 80, "C111–Si112–F118": 86, "F118–H119–N120": 75, "H121–N120–H119": 110, "N120–H121–C111": 173, "Si112–C111–H121": 77}, "imaginary_wavenumber_per_cm": 1049, "bonded_neighbours_Å": {"C111": "H117 1.10, H116 1.10, Si81 1.84, Si112 2.24", "Si112": "F114 1.60, F115 1.60, F113 1.61, F118 1.62, C111 2.24", "F118": "Si112 1.62", "H119": "N120 1.02", "N120": "H119 1.02, H123 1.02, H122 1.03, H121 1.32", "H121": "N120 1.32"}, "bader_charges_e": {"C111": -1.19, "Si112": 3.24, "F118": -0.85, "H119": 0.49, "N120": -1.29, "H121": 0.43}, "gap_eV": {"r²SCAN+rVV10": 5.63, "HSE06-D3(BJ)": 6.45}, "dipole_e_Å": -0.36}, {"state": "the path's end", "is": "a minimum", "energy_eV": -1.74, "lengths_Å": {"Si112–F118": 1.56, "N120–H119": 1.02, "C111–H121": 1.09, "F118–H119": 6.58, "N120–H121": 2.61, "Si112–C111": 4.73}, "bonded_neighbours_Å": {"C111": "H121 1.09, H117 1.09, H116 1.09, Si81 1.83", "Si112": "F118 1.56, F115 1.56, F114 1.56, F113 1.57", "F118": "Si112 1.56", "H119": "N120 1.02", "N120": "H119 1.02, H123 1.02, H122 1.02", "H121": "C111 1.09"}, "bader_charges_e": {"C111": -0.78, "Si112": 3.29, "F118": -0.82, "H119": 0.41, "N120": -1.26, "H121": 0.08}, "gap_eV": {"r²SCAN+rVV10": 4.84, "HSE06-D3(BJ)": 5.82}, "dipole_e_Å": -0.01}, {"state": "the surface after the step", "is": "a minimum", "lengths_Å": {"C111–H121": 1.09}, "stiff_vibrations_per_cm": [1441, 1450, 3019, 3103, 3110], "bonded_neighbours_Å": {"C111": "H121 1.09, H117 1.09, H116 1.09, Si81 1.84", "H121": "C111 1.09"}, "bader_charges_e": {"C111": -0.62, "H121": -0.04}, "gap_eV": {"r²SCAN+rVV10": 6.66, "HSE06-D3(BJ)": 7.68}, "band_edges_from_the_vacuum_eV": {"r²SCAN+rVV10": {"highest_filled": -8.14, "lowest_empty": -1.48}, "HSE06-D3(BJ)": {"highest_filled": -9.02, "lowest_empty": -1.34}}, "dipole_e_Å": 0.03}, {"state": "the first leaving gas", "is": "a molecule of NH₃", "lengths_Å": {"N120–H119": 1.01}, "stiff_vibrations_per_cm": [1661, 1662, 3443, 3564, 3565], "bonded_neighbours_Å": {"H119": "N120 1.01", "N120": "H123 1.01, H122 1.01, H119 1.01"}, "bader_charges_e": {"H119": 0.39, "N120": -1.2}, "homo_lumo_gap_eV": {"r²SCAN+rVV10": 6.21, "HSE06-D3(BJ)": 6.76}}, {"state": "the second leaving gas", "is": "a molecule of SiF₄", "lengths_Å": {"Si112–F118": 1.56}, "bonded_neighbours_Å": {"Si112": "F118 1.56, F114 1.56, F113 1.56, F115 1.56", "F118": "Si112 1.56"}, "bader_charges_e": {"Si112": 3.3, "F118": -0.82}, "homo_lumo_gap_eV": {"r²SCAN+rVV10": 10.52, "HSE06-D3(BJ)": 11.53}}]}, "structures": {"about": "Positions in Å of the reacting groups and the atoms that hold them, with the vacuum along +z. The minima and saddles are r²SCAN+rVV10's. The slab is periodic in its plane, so two bonded atoms may be printed a cell apart.", "the path's start": "Si81 5.15 12.25 12.84; C111 5.36 11.42 14.46; Si112 4.12 11.59 15.83; F113 3.20 10.27 15.21; F114 4.94 13.00 16.44; F115 4.36 10.83 17.22; H116 5.45 10.35 14.24; H117 6.34 11.76 14.82; F118 2.80 12.53 15.68; H119 4.32 15.96 15.40; N120 4.15 15.04 15.00; H121 4.52 14.28 15.64; H122 3.14 14.90 14.85; H123 4.62 15.00 14.09", "the saddle": "Si81 5.06 12.31 12.78; C111 4.80 11.48 14.40; Si112 4.17 10.99 16.49; F113 4.58 9.49 16.04; F114 5.28 12.04 16.95; F115 3.72 10.57 17.97; H116 4.12 10.69 14.04; H117 5.79 11.03 14.58; F118 2.70 11.50 16.04; H119 4.16 14.13 16.22; N120 4.02 13.98 15.23; H121 4.38 12.75 14.90; H122 3.05 14.16 14.98; H123 4.60 14.64 14.72", "the path's end": "Si81 5.08 12.26 12.85; C111 4.90 11.49 14.50; Si112 1.20 8.89 15.90; F113 2.56 8.68 15.13; F114 1.07 7.73 16.93; F115 -0.01 8.82 14.92; H116 4.00 10.87 14.53; H117 5.77 10.87 14.73; F118 1.24 10.24 16.68; H119 4.99 15.54 15.64; N120 4.44 14.86 15.13; H121 4.81 12.28 15.25; H122 3.47 15.05 15.35; H123 4.54 15.10 14.15"}, "notes_on_the_results": {"doubts": ["At the path's start F118–H119 parted already. No saddle was located for that, and one may lie higher.", "One of the potential's lowest adsorbed complexes reacted as DFT relaxed it, by this step or another, so there may be a way with no barrier."]}, "run_times": ["relaxations with the learned potential PET-MAD and D3(BJ) (117 atoms): 208 s on 8 vCPUs (AMD EPYC).", "search for the step's paths with the learned potential PET-MAD and D3(BJ) (123 atoms): 9,028 s on 16 vCPUs (Intel Xeon).", "starts for a second search with the learned potential PET-MAD and D3(BJ) (123 atoms): 364 s on 8 vCPUs (AMD EPYC).", "searches for saddles and their ends with a learned potential, and not DFT (123 atoms): 256 s on one shared H100.", "single points on a second search's paths with the learned potential PET-MAD and D3(BJ) (123 atoms): 356 s on 4 vCPUs (AMD EPYC).", "search for the lowest product with the learned potential PET-MAD and D3(BJ), 2 runs (119 to 123 atoms): 290 to 504 s each on 16 vCPUs (AMD EPYC, Intel Xeon).", "first guesses at the step's saddles with the learned potential PET-MAD and D3(BJ) (119 atoms): 259 s on 16 vCPUs (Intel Xeon).", "relaxations with a learned potential, and not DFT (114 atoms): 20 s on one shared H100.", "checks of the proposed structures with the learned potential PET-MAD and D3(BJ) (119 atoms): 53 s on 8 vCPUs (AMD EPYC).", "search for adsorbed complexes with the learned potential PET-MAD and D3(BJ), 2 runs (123 atoms): 946 to 1,132 s each on 16 vCPUs (AMD EPYC).", "single points of a molecule or a capped cluster in HSE06-D3(BJ), ωB97M-V, r²SCAN+rVV10, in a triple-zeta basis, in PySCF, 10 runs (2 to 17 atoms): 8 to 119 s each on 8 vCPUs (AMD EPYC, Intel Xeon).", "CCSD(T) of a molecule or a capped cluster in a triple-zeta basis, with MP2 in a quadruple-zeta one, in PySCF, 6 runs (2 to 11 atoms): 7 to 132 s each on 8 vCPUs (AMD EPYC, Intel Xeon).", "CCSD(T) of a molecule or a capped cluster in a triple-zeta basis, with MP2 in a quadruple-zeta one, in PySCF, 4 runs (17 atoms): 402 to 470 s each on 16 vCPUs (AMD EPYC, Intel Xeon)."]}